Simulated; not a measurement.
{"series": "On β-ZrF₄(100), AlL₃ hands one L to one Zr atom, and leaves with one of the surface's halogen atoms", "what_changes": "the ligand L", "about": "These values are gathered from the members' own records, and the series may have further members that aren't given here. A pair of members is compared in the methods that have both. The methods disagree on it if two put it in opposite orders, each by more than any stated margin, and it's otherwise too close to tell if one is within that margin. Signs are counted likewise. A percentage is null where the mean size is within the margin. Agreement between methods doesn't show that they're right.", "quantities": [{"quantity": "the barrier from the lowest earlier minimum on the surface to the saddle, in eV", "methods_and_checks": ["A model of a step in thermal atomic layer etching. Materials and reagents are varied systematically, so this pair needn't be a known or workable etch. A star marks what is bound to the surface. Each gas is the one written molecule, though some would condense or form dimers, as those of Al and Ga do strongly. Plane-wave PAW DFT on slabs in the DFT code, with no zero-point terms. A learned potential proposed the structures, r²SCAN+rVV10 converged them, and any other method is a single point on those. This sort missed our check against the temperatures at which chlorosilanes begin to exchange Cl for F on fluoride powders, which tests only an order. Over 14 cases, the path's highest point over the free reagent in r²SCAN+rVV10 put 16 of 22 like pairs (73%) in the measured order, where the mark was 75% and chance gives 50%. No other reagent or sort of surface was tested. Si(CH₃)₄, which doesn't react, lay above SiCl₄ on 5 of the 5 fluorides that have both values, where the mark was 5 of 6. No single step's measured barrier was found. RPBE has no dispersion term, so can put a state that dispersion binds, as it does a large adsorbed molecule, far too high. The methods' agreement is therefore also counted without it. A search with twice the effort and another seed led DFT to a highest saddle or a product over 0.1 eV lower in 8 of 28 repeated cases (by up to 1.19 eV), and to another sort of outcome in 3. On bare oxides alone, it found a lower one in 4 of 7. "], "members": [{"member": "CH₃", "note": "F* + Al(CH₃)₃ → CH₃* + AlF(CH₃)₂. Al goes to a terminal F of the same Zr atom. The Al–F bond is already made at the path's start, and its forming may have a barrier. In r²SCAN+rVV10 this path's own products lie 1.5 eV above the saddle. Its own record lists a doubt.", "r²SCAN+rVV10": 0.18, "HSE06-D3(BJ)": 0.18, "rev-vdW-DF2": 0.17, "RPBE": 0.22, "ωB97M-V": 0.12}, {"member": "Cl", "note": "No reliable value was found."}, {"member": "C₂H₅", "note": "F* + Al(C₂H₅)₃ → C₂H₅* + AlF(C₂H₅)₂. Al goes to a terminal F of the same Zr atom. The Al–F bond is already made at the path's start, and its forming may have a barrier. In r²SCAN+rVV10 this path's own products lie 1.5 eV above the saddle. Its own record lists a doubt.", "r²SCAN+rVV10": 0.23, "HSE06-D3(BJ)": 0.19, "rev-vdW-DF2": 0.17, "RPBE": 0.08, "ωB97M-V": 0.16}], "agreement": {"margin": 0.03, "all methods but RPBE": {"on_each_member's_sign": {"agree": 2, "disagree": 0}, "on_each_pair's_order": {"agree": 0, "disagree": 0, "too_close_to_tell": 1}}, "all methods": {"on_each_member's_sign": {"agree": 2, "disagree": 0}, "on_each_pair's_order": {"agree": 0, "disagree": 1}}, "HSE06-D3(BJ) against r²SCAN+rVV10": {"on_each_member's_sign": {"agree": 2, "disagree": 0}, "on_each_pair's_order": {"agree": 0, "disagree": 0, "too_close_to_tell": 1}, "mean_difference": -0.02, "mean_absolute_difference_as_percent_of_the_mean_size": 9.8, "mean_absolute_difference_in_changes_between_members_as_percent_of_their_mean_size": 80.0}, "rev-vdW-DF2 against r²SCAN+rVV10": {"on_each_member's_sign": {"agree": 2, "disagree": 0}, "on_each_pair's_order": {"agree": 0, "disagree": 0, "too_close_to_tell": 1}, "mean_difference": -0.035, "mean_absolute_difference_as_percent_of_the_mean_size": 17.1, "mean_absolute_difference_in_changes_between_members_as_percent_of_their_mean_size": 100.0}, "ωB97M-V against r²SCAN+rVV10": {"on_each_member's_sign": {"agree": 2, "disagree": 0}, "on_each_pair's_order": {"agree": 1, "disagree": 0}, "mean_difference": -0.065, "mean_absolute_difference_as_percent_of_the_mean_size": 31.7, "mean_absolute_difference_in_changes_between_members_as_percent_of_their_mean_size": 20.0}, "RPBE against r²SCAN+rVV10": {"on_each_member's_sign": {"agree": 2, "disagree": 0}, "on_each_pair's_order": {"agree": 0, "disagree": 1}, "mean_difference": -0.055, "mean_absolute_difference_as_percent_of_the_mean_size": 46.3, "mean_absolute_difference_in_changes_between_members_as_percent_of_their_mean_size": 380.0}}}, {"quantity": "the largest rise on the whole way from the reactants to the products, any desorption included, in eV", "methods_and_checks": ["A model of a step in thermal atomic layer etching. Materials and reagents are varied systematically, so this pair needn't be a known or workable etch. A star marks what is bound to the surface. Each gas is the one written molecule, though some would condense or form dimers, as those of Al and Ga do strongly. Plane-wave PAW DFT on slabs in the DFT code, with no zero-point terms. A learned potential proposed the structures, r²SCAN+rVV10 converged them, and any other method is a single point on those. This sort missed our check against the temperatures at which chlorosilanes begin to exchange Cl for F on fluoride powders, which tests only an order. Over 14 cases, the path's highest point over the free reagent in r²SCAN+rVV10 put 16 of 22 like pairs (73%) in the measured order, where the mark was 75% and chance gives 50%. No other reagent or sort of surface was tested. Si(CH₃)₄, which doesn't react, lay above SiCl₄ on 5 of the 5 fluorides that have both values, where the mark was 5 of 6. No single step's measured barrier was found. RPBE has no dispersion term, so can put a state that dispersion binds, as it does a large adsorbed molecule, far too high. The methods' agreement is therefore also counted without it. A search with twice the effort and another seed led DFT to a highest saddle or a product over 0.1 eV lower in 8 of 28 repeated cases (by up to 1.19 eV), and to another sort of outcome in 3. On bare oxides alone, it found a lower one in 4 of 7. "], "members": [{"member": "CH₃", "note": "F* + Al(CH₃)₃ → CH₃* + AlF(CH₃)₂. Al goes to a terminal F of the same Zr atom. The Al–F bond is already made at the path's start, and its forming may have a barrier. In r²SCAN+rVV10 this path's own products lie 1.5 eV above the saddle. In r²SCAN+rVV10 it is the leaving molecule's desorption (with any later settling of the surface), after the exchange, from the most strongly bound state that a separate search found, into which no path was calculated. Along the path alone it's 1.96 eV. Its own record lists a doubt.", "r²SCAN+rVV10": 2.11, "HSE06-D3(BJ)": 2.01, "rev-vdW-DF2": 1.72, "RPBE": 0.74, "ωB97M-V": 2.08}, {"member": "Cl", "note": "F* + AlCl₃ → Cl* + AlFCl₂. Al goes to a terminal F of the same Zr atom. The Al–F bond is already made at the path's start, and its forming may have a barrier. In r²SCAN+rVV10 this path's own products lie 1.8 eV above the saddle.", "r²SCAN+rVV10": 1.95, "HSE06-D3(BJ)": 1.74, "rev-vdW-DF2": 1.43, "RPBE": 0.17, "ωB97M-V": 1.89}, {"member": "C₂H₅", "note": "F* + Al(C₂H₅)₃ → C₂H₅* + AlF(C₂H₅)₂. Al goes to a terminal F of the same Zr atom. The Al–F bond is already made at the path's start, and its forming may have a barrier. In r²SCAN+rVV10 this path's own products lie 1.5 eV above the saddle. It runs up to products 0.2 eV above their lowest form. Its own record lists a doubt.", "r²SCAN+rVV10": 2.08, "HSE06-D3(BJ)": 1.97, "rev-vdW-DF2": 1.75, "RPBE": 0.7, "ωB97M-V": 2.07}], "agreement": {"margin": 0.03, "all methods but RPBE": {"on_each_member's_sign": {"agree": 3, "disagree": 0}, "on_each_pair's_order": {"agree": 2, "disagree": 0, "too_close_to_tell": 1}}, "all methods": {"on_each_member's_sign": {"agree": 3, "disagree": 0}, "on_each_pair's_order": {"agree": 2, "disagree": 0, "too_close_to_tell": 1}}, "HSE06-D3(BJ) against r²SCAN+rVV10": {"on_each_member's_sign": {"agree": 3, "disagree": 0}, "on_each_pair's_order": {"agree": 2, "disagree": 0, "too_close_to_tell": 1}, "mean_difference": -0.14, "mean_absolute_difference_as_percent_of_the_mean_size": 6.8, "mean_absolute_difference_in_changes_between_members_as_percent_of_their_mean_size": 68.7}, "rev-vdW-DF2 against r²SCAN+rVV10": {"on_each_member's_sign": {"agree": 3, "disagree": 0}, "on_each_pair's_order": {"agree": 2, "disagree": 0, "too_close_to_tell": 1}, "mean_difference": -0.413, "mean_absolute_difference_as_percent_of_the_mean_size": 20.2, "mean_absolute_difference_in_changes_between_members_as_percent_of_their_mean_size": 118.8}, "ωB97M-V against r²SCAN+rVV10": {"on_each_member's_sign": {"agree": 3, "disagree": 0}, "on_each_pair's_order": {"agree": 2, "disagree": 0, "too_close_to_tell": 1}, "mean_difference": -0.0333, "mean_absolute_difference_as_percent_of_the_mean_size": 1.6, "mean_absolute_difference_in_changes_between_members_as_percent_of_their_mean_size": 31.2}, "RPBE against r²SCAN+rVV10": {"on_each_member's_sign": {"agree": 3, "disagree": 0}, "on_each_pair's_order": {"agree": 2, "disagree": 0, "too_close_to_tell": 1}, "mean_difference": -1.51, "mean_absolute_difference_as_percent_of_the_mean_size": 73.8, "mean_absolute_difference_in_changes_between_members_as_percent_of_their_mean_size": 256.3}}}, {"quantity": "the saddle's energy from the gas, in eV", "methods_and_checks": ["A model of a step in thermal atomic layer etching. Materials and reagents are varied systematically, so this pair needn't be a known or workable etch. A star marks what is bound to the surface. Each gas is the one written molecule, though some would condense or form dimers, as those of Al and Ga do strongly. Plane-wave PAW DFT on slabs in the DFT code, with no zero-point terms. A learned potential proposed the structures, r²SCAN+rVV10 converged them, and any other method is a single point on those. This sort missed our check against the temperatures at which chlorosilanes begin to exchange Cl for F on fluoride powders, which tests only an order. Over 14 cases, the path's highest point over the free reagent in r²SCAN+rVV10 put 16 of 22 like pairs (73%) in the measured order, where the mark was 75% and chance gives 50%. No other reagent or sort of surface was tested. Si(CH₃)₄, which doesn't react, lay above SiCl₄ on 5 of the 5 fluorides that have both values, where the mark was 5 of 6. No single step's measured barrier was found. RPBE has no dispersion term, so can put a state that dispersion binds, as it does a large adsorbed molecule, far too high. The methods' agreement is therefore also counted without it. A search with twice the effort and another seed led DFT to a highest saddle or a product over 0.1 eV lower in 8 of 28 repeated cases (by up to 1.19 eV), and to another sort of outcome in 3. On bare oxides alone, it found a lower one in 4 of 7. "], "members": [{"member": "CH₃", "note": "F* + Al(CH₃)₃ → CH₃* + AlF(CH₃)₂. Al goes to a terminal F of the same Zr atom. The Al–F bond is already made at the path's start, and its forming may have a barrier. In r²SCAN+rVV10 this path's own products lie 1.5 eV above the saddle. Its own record lists a doubt.", "r²SCAN+rVV10": -1.22, "HSE06-D3(BJ)": -1.13, "rev-vdW-DF2": -0.9, "RPBE": 0.15, "ωB97M-V": -1.21}, {"member": "Cl", "note": "No reliable value was found."}, {"member": "C₂H₅", "note": "F* + Al(C₂H₅)₃ → C₂H₅* + AlF(C₂H₅)₂. Al goes to a terminal F of the same Zr atom. The Al–F bond is already made at the path's start, and its forming may have a barrier. In r²SCAN+rVV10 this path's own products lie 1.5 eV above the saddle. Its own record lists a doubt.", "r²SCAN+rVV10": -1.48, "HSE06-D3(BJ)": -1.4, "rev-vdW-DF2": -1.12, "RPBE": 0.32, "ωB97M-V": -1.48}], "agreement": {"margin": 0.03, "all methods but RPBE": {"on_each_member's_sign": {"agree": 2, "disagree": 0}, "on_each_pair's_order": {"agree": 1, "disagree": 0}}, "all methods": {"on_each_member's_sign": {"agree": 0, "disagree": 2}, "on_each_pair's_order": {"agree": 0, "disagree": 1}}, "HSE06-D3(BJ) against r²SCAN+rVV10": {"on_each_member's_sign": {"agree": 2, "disagree": 0}, "on_each_pair's_order": {"agree": 1, "disagree": 0}, "mean_difference": 0.085, "mean_absolute_difference_as_percent_of_the_mean_size": 6.3, "mean_absolute_difference_in_changes_between_members_as_percent_of_their_mean_size": 3.8}, "rev-vdW-DF2 against r²SCAN+rVV10": {"on_each_member's_sign": {"agree": 2, "disagree": 0}, "on_each_pair's_order": {"agree": 1, "disagree": 0}, "mean_difference": 0.34, "mean_absolute_difference_as_percent_of_the_mean_size": 25.2, "mean_absolute_difference_in_changes_between_members_as_percent_of_their_mean_size": 15.4}, "ωB97M-V against r²SCAN+rVV10": {"on_each_member's_sign": {"agree": 2, "disagree": 0}, "on_each_pair's_order": {"agree": 1, "disagree": 0}, "mean_difference": 0.005, "mean_absolute_difference_as_percent_of_the_mean_size": 0.4, "mean_absolute_difference_in_changes_between_members_as_percent_of_their_mean_size": 3.8}, "RPBE against r²SCAN+rVV10": {"on_each_member's_sign": {"agree": 0, "disagree": 2}, "on_each_pair's_order": {"agree": 0, "disagree": 1}, "mean_difference": 1.58, "mean_absolute_difference_as_percent_of_the_mean_size": 117.4, "mean_absolute_difference_in_changes_between_members_as_percent_of_their_mean_size": 165.4}}}, {"quantity": "the adsorption energy, in eV", "methods_and_checks": ["A model of a step in thermal atomic layer etching. Materials and reagents are varied systematically, so this pair needn't be a known or workable etch. A star marks what is bound to the surface. Each gas is the one written molecule, though some would condense or form dimers, as those of Al and Ga do strongly. Plane-wave PAW DFT on slabs in the DFT code, with no zero-point terms. A learned potential proposed the structures, r²SCAN+rVV10 converged them, and any other method is a single point on those. This sort missed our check against the temperatures at which chlorosilanes begin to exchange Cl for F on fluoride powders, which tests only an order. Over 14 cases, the path's highest point over the free reagent in r²SCAN+rVV10 put 16 of 22 like pairs (73%) in the measured order, where the mark was 75% and chance gives 50%. No other reagent or sort of surface was tested. Si(CH₃)₄, which doesn't react, lay above SiCl₄ on 5 of the 5 fluorides that have both values, where the mark was 5 of 6. No single step's measured barrier was found. RPBE has no dispersion term, so can put a state that dispersion binds, as it does a large adsorbed molecule, far too high. The methods' agreement is therefore also counted without it. A search with twice the effort and another seed led DFT to a highest saddle or a product over 0.1 eV lower in 8 of 28 repeated cases (by up to 1.19 eV), and to another sort of outcome in 3. On bare oxides alone, it found a lower one in 4 of 7. "], "members": [{"member": "CH₃", "note": "F* + Al(CH₃)₃ → CH₃* + AlF(CH₃)₂. The gas is bound as an adduct, by its Al to the surface's F. Its own record lists a doubt.", "r²SCAN+rVV10": -1.41, "HSE06-D3(BJ)": -1.32, "rev-vdW-DF2": -1.06, "RPBE": -0.07, "ωB97M-V": -1.33}, {"member": "Cl", "note": "F* + AlCl₃ → Cl* + AlFCl₂. The gas is bound as an adduct, by its Al to the surface's F.", "r²SCAN+rVV10": -1.83, "HSE06-D3(BJ)": -1.65, "rev-vdW-DF2": -1.32, "RPBE": 0.05, "ωB97M-V": -1.75}, {"member": "C₂H₅", "note": "F* + Al(C₂H₅)₃ → C₂H₅* + AlF(C₂H₅)₂. The gas is bound as an adduct, by its Al to the surface's F. Its own record lists a doubt.", "r²SCAN+rVV10": -1.71, "HSE06-D3(BJ)": -1.59, "rev-vdW-DF2": -1.29, "RPBE": 0.24, "ωB97M-V": -1.64}], "agreement": {"margin": 0.03, "all methods but RPBE": {"on_each_member's_sign": {"agree": 3, "disagree": 0}, "on_each_pair's_order": {"agree": 2, "disagree": 0, "too_close_to_tell": 1}}, "all methods": {"on_each_member's_sign": {"agree": 1, "disagree": 2}, "on_each_pair's_order": {"agree": 0, "disagree": 2, "too_close_to_tell": 1}}, "HSE06-D3(BJ) against r²SCAN+rVV10": {"on_each_member's_sign": {"agree": 3, "disagree": 0}, "on_each_pair's_order": {"agree": 3, "disagree": 0}, "mean_difference": 0.13, "mean_absolute_difference_as_percent_of_the_mean_size": 7.9, "mean_absolute_difference_in_changes_between_members_as_percent_of_their_mean_size": 21.4}, "rev-vdW-DF2 against r²SCAN+rVV10": {"on_each_member's_sign": {"agree": 3, "disagree": 0}, "on_each_pair's_order": {"agree": 2, "disagree": 0, "too_close_to_tell": 1}, "mean_difference": 0.427, "mean_absolute_difference_as_percent_of_the_mean_size": 25.9, "mean_absolute_difference_in_changes_between_members_as_percent_of_their_mean_size": 38.1}, "ωB97M-V against r²SCAN+rVV10": {"on_each_member's_sign": {"agree": 3, "disagree": 0}, "on_each_pair's_order": {"agree": 3, "disagree": 0}, "mean_difference": 0.0767, "mean_absolute_difference_as_percent_of_the_mean_size": 4.6, "mean_absolute_difference_in_changes_between_members_as_percent_of_their_mean_size": 2.4}, "RPBE against r²SCAN+rVV10": {"on_each_member's_sign": {"agree": 1, "disagree": 2}, "on_each_pair's_order": {"agree": 1, "disagree": 2}, "mean_difference": 1.72, "mean_absolute_difference_as_percent_of_the_mean_size": 104.4, "mean_absolute_difference_in_changes_between_members_as_percent_of_their_mean_size": 145.2}}}, {"quantity": "the reaction energy, in eV", "methods_and_checks": ["A model of a step in thermal atomic layer etching. Materials and reagents are varied systematically, so this pair needn't be a known or workable etch. A star marks what is bound to the surface. Each gas is the one written molecule, though some would condense or form dimers, as those of Al and Ga do strongly. Plane-wave PAW DFT on slabs in the DFT code, with no zero-point terms. A learned potential proposed the structures, r²SCAN+rVV10 converged them, and any other method is a single point on those. This sort missed our check against the temperatures at which chlorosilanes begin to exchange Cl for F on fluoride powders, which tests only an order. Over 14 cases, the path's highest point over the free reagent in r²SCAN+rVV10 put 16 of 22 like pairs (73%) in the measured order, where the mark was 75% and chance gives 50%. No other reagent or sort of surface was tested. Si(CH₃)₄, which doesn't react, lay above SiCl₄ on 5 of the 5 fluorides that have both values, where the mark was 5 of 6. No single step's measured barrier was found. RPBE has no dispersion term, so can put a state that dispersion binds, as it does a large adsorbed molecule, far too high. The methods' agreement is therefore also counted without it. A search with twice the effort and another seed led DFT to a highest saddle or a product over 0.1 eV lower in 8 of 28 repeated cases (by up to 1.19 eV), and to another sort of outcome in 3. On bare oxides alone, it found a lower one in 4 of 7. "], "members": [{"member": "CH₃", "note": "F* + Al(CH₃)₃ → CH₃* + AlF(CH₃)₂. Its own record lists a doubt.", "r²SCAN+rVV10": 0.24, "HSE06-D3(BJ)": 0.22, "rev-vdW-DF2": 0.29, "RPBE": 0.45, "ωB97M-V": 0.24}, {"member": "Cl", "note": "F* + AlCl₃ → Cl* + AlFCl₂.", "r²SCAN+rVV10": 0.02, "HSE06-D3(BJ)": 0.02, "rev-vdW-DF2": 0.03, "RPBE": 0.17, "ωB97M-V": 0.04}, {"member": "C₂H₅", "note": "F* + Al(C₂H₅)₃ → C₂H₅* + AlF(C₂H₅)₂. The surface after is in the lowest form that was found with the ligand on that atom, and not the path's own. Its own record lists a doubt.", "r²SCAN+rVV10": -0.14, "rev-vdW-DF2": -0.03, "RPBE": 0.38, "HSE06-D3(BJ)": -0.12, "ωB97M-V": -0.1}], "agreement": {"margin": 0.03, "all methods but RPBE": {"on_each_member's_sign": {"agree": 1, "disagree": 0, "too_close_to_tell": 2}, "on_each_pair's_order": {"agree": 3, "disagree": 0}}, "all methods": {"on_each_member's_sign": {"agree": 1, "disagree": 1, "too_close_to_tell": 1}, "on_each_pair's_order": {"agree": 2, "disagree": 1}}, "HSE06-D3(BJ) against r²SCAN+rVV10": {"on_each_member's_sign": {"agree": 2, "disagree": 0, "too_close_to_tell": 1}, "on_each_pair's_order": {"agree": 3, "disagree": 0}, "mean_difference": 0.0, "mean_absolute_difference_as_percent_of_the_mean_size": 10.0, "mean_absolute_difference_in_changes_between_members_as_percent_of_their_mean_size": 10.5}, "rev-vdW-DF2 against r²SCAN+rVV10": {"on_each_member's_sign": {"agree": 1, "disagree": 0, "too_close_to_tell": 2}, "on_each_pair's_order": {"agree": 3, "disagree": 0}, "mean_difference": 0.0567, "mean_absolute_difference_as_percent_of_the_mean_size": 42.5, "mean_absolute_difference_in_changes_between_members_as_percent_of_their_mean_size": 26.3}, "ωB97M-V against r²SCAN+rVV10": {"on_each_member's_sign": {"agree": 2, "disagree": 0, "too_close_to_tell": 1}, "on_each_pair's_order": {"agree": 3, "disagree": 0}, "mean_difference": 0.02, "mean_absolute_difference_as_percent_of_the_mean_size": 15.0, "mean_absolute_difference_in_changes_between_members_as_percent_of_their_mean_size": 10.5}, "RPBE against r²SCAN+rVV10": {"on_each_member's_sign": {"agree": 1, "disagree": 1, "too_close_to_tell": 1}, "on_each_pair's_order": {"agree": 2, "disagree": 1}, "mean_difference": 0.293, "mean_absolute_difference_as_percent_of_the_mean_size": 220.0, "mean_absolute_difference_in_changes_between_members_as_percent_of_their_mean_size": 97.4}}}]}